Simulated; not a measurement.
{"formula": "KLaTe4", "space_group": "P4/nbm", "property": "Bader charges", "method": {"name": "r²SCAN+rVV10, with Bader's analysis of the density", "program": "our DFT code", "known_error": "In our tests on over 100 crystals, our DFT code's and VASP's mean charges of an element differed by 0.01 e in the median, and by about 0.3 e at most, in perchlorates, where our DFT code's match a calculation with all the electrons."}, "notes": ["A Bader charge is not an oxidation state: in a salt it's usually smaller, and in an alloy it also counts how the atoms share the space.", "Our own script averages the atoms' charges, and gives any maximum of the density on a bond between two like atoms of a non-metal or metalloid to those atoms.", "The values leave out spin–orbit coupling.", "The remaining notes are on the crystal's structure and ground state.", "Without spin–orbit coupling, a narrow gap in r²SCAN+rVV10 of a compound of Sb, Te, Hg or Tl can be too wide as well as too narrow."], "structure": {"origin_choice": 2, "cell": {"a": 6.983, "c": 8.749}, "sites": [["K", "2a", 0.25, 0.25, 0], ["La", "2b", 0.25, 0.25, 0.5], ["Te", "8m", 0.1088, 0.8912, 0.2764]], "relaxed_in": "r²SCAN+rVV10", "starting_structure": "a calculated one from the Alexandria database"}, "values": {"mean_charges_e": {"K": 0.8, "La": 1.7, "Te": -0.63}, "mean_basin_volumes_Å3": {"K": 22.2, "La": 23.0, "Te": 42.0}}, "ground_state": {"method": "r²SCAN+rVV10", "program": "our DFT code", "energy_above_hull_meV_per_atom": 7, "magnetic_order": "none"}, "run_times": {"this_property": ["Our DFT code, r²SCAN+rVV10 single point with Bader charges (12 atoms, 96 k-points): 54 s on 4 vCPUs (Intel Xeon)."]}}